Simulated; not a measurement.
{"formula": "MgMnGa", "space_group": "P2_1/m", "property": "relaxed structure and formation energy", "method": {"name": "r²SCAN", "program": "dft", "known_error": "On magnetic metals in our tests, it missed measured formation enthalpies by 0.08 eV per atom and volumes by 2% on average. Its competing phases and elements may have used any of our builds. Put on one zero, their energies agreed within 0.13 meV per atom in nine of ten, but about one magnetic run in fifty ended in another state."}, "notes": ["A learned potential took the relaxation's first steps, and DFT finished it. No distortion of lower symmetry was looked for, except any that an order of spins or orbitals brings, so the crystal may be unstable against one.", "The hull is built from a list of measured and predicted phases of these elements, in the same method. Most of those were relaxed by a learned potential and then loosely by DFT, which in a few left the potential's cell as it was.", "In our tests the cohesive energies of 22 transition metals missed by 0.4 eV per atom on average, and a compound carries its elements' errors in proportion.", "The states at the Fermi level are averaged over about 0.1 eV.", "The formation energy is relative to hcp Mg, antiferromagnetic δ-Mn (lower in r²SCAN than its usual form) and α-Ga.", "r²SCAN can give a metal moments that are too large, or that the real one lacks, and can choose the wrong order.", "r²SCAN's large moments on Mn made several metals' volumes over 5% too large in our tests."], "caution": "Some of these results are doubtful; see the notes after them.", "structure": {"cell": {"a": 3.211, "b": 4.326, "c": 7.42, "beta": 91.08}, "sites": [["Mg", "2e", 0.2478, 0.25, 0.1263], ["Mn", "2e", 0.7277, 0.25, 0.4617], ["Ga", "2e", 0.2331, 0.25, 0.7458]], "relaxed_in": "r²SCAN", "before_relaxation": {"source": "a calculated one from the Alexandria database", "space_group": "P4/nmm", "origin_choice": 2, "cell": {"a": 3.94, "c": 6.597}, "sites": [["Mg", "2c", 0.25, 0.25, 0.3311], ["Mn", "2a", 0.75, 0.25, 0], ["Ga", "2c", 0.25, 0.25, 0.7592]]}}, "values": {"formation_energy_eV_per_atom": -0.158, "energy_above_hull_meV_per_atom": 24, "cohesive_energy_eV_per_atom": 2.75, "band_gap_eV": 0.0, "states_at_fermi_level_per_eV_per_atom": 0.29, "unenhanced_sommerfeld_coefficient_mJ_per_K2_per_mol_of_atoms": 0.68, "density_g_per_cm3": 4.8, "volume_Å3_per_atom": 17.17, "magnetic_order": "antiferromagnetic", "kind_of_order_is_decided_in_this_method": true, "net_moment_μB_per_formula_unit": 0.0, "dimensions_of_bonding": 3, "is_polar": false, "nearest_neighbours_Å": {"Mn–Ga": 2.64, "Mg–Ga": 2.82}, "neighbours": {"Mg": "5 Ga (1 at 2.82, 2 at 2.83 and 2 at 2.88 Å), 2 Mn at 2.90 and 3.02 Å and 6 Mg (2 at 3.21, 2 at 3.26 and 2 at 3.31 Å)", "Mn": "4 Ga (1 at 2.64 and 3 at 2.66 Å), 6 Mn (2 at 2.68, 2 at 2.83 and 2 at 3.21 Å) and 2 Mg at 2.90 and 3.02 Å [anticuboctahedron]", "Ga": "4 Mn (1 at 2.64 and 3 at 2.66 Å), 5 Mg (1 at 2.82, 2 at 2.83 and 2 at 2.88 Å) and 2 Ga at 3.21 Å"}, "lowest_mixture_of_other_formulas": [{"formula": "MnGa", "space_group": "P4/mmm", "share_of_atoms": 0.424, "formation_energy_eV_per_atom": -0.236, "structure_is_from": "the Materials Project"}, {"formula": "Mg3Mn2Ga", "space_group": "Fd-3m", "share_of_atoms": 0.364, "formation_energy_eV_per_atom": -0.124, "structure_is_by_analogy": true}, {"formula": "Mg5Ga2", "space_group": "Ibam", "share_of_atoms": 0.212, "formation_energy_eV_per_atom": -0.142, "structure_is_from": "the Materials Project"}], "energy_above_that_mixture_meV_per_atom": 17}, "notes_on_the_results": {"notes": ["The crystal's relaxation began in space group P4/nmm with 6 atoms in the primitive cell, and didn't keep that symmetry.", "The crystal lies 24 meV per atom above another structure of this formula, one from our own calculations in space group Imma. That structure has a formation energy of −0.182 eV per atom and 16.8 Å³ per atom, and is listed with 6 atoms in its primitive cell. On its own mesh of k-points, that structure's gap is zero in r²SCAN.", "The pattern of the opposed spins is in doubt, since the order that was lowest in rougher runs seems to lack a change of structure by which the ground state gained.", "Against the structure on which the magnetic orders were first compared, the lowest one's relaxation strains the crystal by up to 17.2% and shifts atoms by up to 0.30 Å.", "Its electrons could fill whole bands, but these overlap the next by at least 1.29 eV."]}, "run_times": {"relaxation_and_ground_state": ["The learned potential PET-OMat, first guess at the structure, which DFT may not use (6 atoms): 10 s on 4 vCPUs (AMD EPYC).", "r²SCAN single point, 23 runs (spin-polarised): from 7 s (6 atoms, 100 k-points) to 28 s (6 atoms, 810 k-points) on 4 vCPUs (AMD EPYC), summing to 5.0 min.", "r²SCAN single point, 12 runs (12 atoms, spin-polarised): from 6 s (200 k-points, light settings) to 19 s (420 k-points) on 16 vCPUs (AMD EPYC), summing to 2.0 min.", "r²SCAN relaxation, 12 runs (spin-polarised): from 8 s (6 atoms, 384 k-points, 2 steps) to 44 s (12 atoms, 200 k-points, 14 steps) on 16 vCPUs (AMD EPYC), summing to 4.0 min.", "r²SCAN single point with band energies (12 atoms, 420 k-points, bands at 276 k-points, spin-polarised): 22 s on 16 vCPUs (AMD EPYC).", "Together these used 2.0 vCPU-hours."]}}